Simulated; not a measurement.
{"formula": "SrFeCoGe2", "space_group": "I-4m2", "property": "altermagnetism and spin splitting", "method": {"name": "r²SCAN", "program": "dft", "known_error": "Its classing of a given order agreed with a second analysis for all 137 antiferromagnets in our tests, so it is as sure as the calculated order and structure."}, "notes": ["These values belong to the calculated collinear order, which may well not be the real one, and another order would have others.", "The remaining notes are on the crystal's structure and ground state.", "r²SCAN puts the magnetic metals Cr, Fe and Co too low in energy beside many of their compounds, so one that has been made can seem unstable, most of all where that element is among its competing phases.", "r²SCAN can give a metal moments that are too large, or that the real one lacks, and can choose the wrong order."], "caution": "The crystal's structure or ground state is in some doubt; see the notes after the results.", "values": {"is_altermagnet": false, "largest_spin_moment_within_a_sphere_μB": 2.56}, "structure": {"cell": {"a": 4.163, "c": 10.591}, "sites": [["Sr", "2a", 0, 0, 0], ["Fe", "2c", 0, 0.5, 0.25], ["Co", "2d", 0, 0.5, 0.75], ["Ge", "4e", 0, 0, 0.3622]], "relaxed_in": "r²SCAN", "starting_structure": "a calculated one from the Alexandria database"}, "ground_state": {"method": "r²SCAN", "program": "dft", "energy_above_hull_meV_per_atom": 142, "magnetic_order": "antiferromagnetic"}, "notes_on_the_results": {"notes": ["In the calculated order, spins are opposed in half of the Co–Fe pairs at 2.94 Å and in all of the Co–Co pairs at 4.16 Å. The real crystal's pattern can be another.", "It isn't an altermagnet, since a translation takes one spin's atoms to the other's, which makes the two spins' bands the same at every k-point. None of the orders that were searched is one.", "The remaining notes are on the crystal's structure and ground state.", "In its magnetic order, a distortion strains the crystal by up to 0.7%, which is averaged out in the structure that is given."]}}